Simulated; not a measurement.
{"formula": "C9H10N4O", "space_group": "P-1", "property": "orbital make-up of the electronic states", "method": {"name": "r²SCAN+rVV10, with Löwdin's projections of the states", "program": "our DFT code", "known_error": "In our tests on 61 crystals, our DFT code and VASP agreed within 0.05 eV on a centre and 1 point on a share nine times in ten, but another choice of orbitals often changes a share by 10 to 60% of itself, and typically moves a centre by 0.1 eV, or by 0.3 for an early metal's d and 0.7 for a metal's p."}, "notes": ["Our DFT code projects the states on free atoms' orbitals, made orthogonal by Löwdin's method, and our own script averages over energy, so counts and shares are approximate.", "A shell's centre is the mean energy of the middle 80% of its filled states, over all its element's atoms, and its marks are the means around their 10% and 90% points. Its count includes its share of the bonds, so a formally empty shell has one too.", "Energies are from the valence-band top, and states are counted down to −12 eV. A shell may have gaps between its marks, so its centre is a mean and needn't be a level. Weight in a distant band can pull a mark far out, and the centre too.", "The shares of the highest filled and the lowest empty state are means over any states that are degenerate with them. Those within 0.3 eV can differ, since a flatter band nearby can outweigh that state.", "The rest of the states lies in shells that aren't named, such as most elements' outer s, or in no orbital, as between the atoms.", "The remaining notes are on the crystal's structure and ground state.", "In a crystal of molecules, the gap in r²SCAN+rVV10 was typically 35 to 45% narrower than by G₀W₀ in our tests."], "caution": "Some of these results are doubtful; see the notes after them.", "structure": {"cell": {"a": 6.952, "b": 7.766, "c": 9.439, "alpha": 107.72, "beta": 89.69, "gamma": 111.68}, "sites": [["C", "2i", 0.0118, 0.2796, 0.0582], ["C", "2i", 0.0154, 0.4815, 0.7226], ["C", "2i", 0.0346, 0.2358, 0.5], ["C", "2i", 0.0734, 0.6573, 0.4178], ["C", "2i", 0.2154, 0.5156, 0.7795], ["C", "2i", 0.235, 0.2688, 0.5568], ["C", "2i", 0.3234, 0.4088, 0.6963], ["C", "2i", 0.3739, 0.0959, 0.3407], ["C", "2i", 0.4733, 0.0817, 0.8282], ["H", "2i", 0.0391, 0.6568, 0.0154], ["H", "2i", 0.0393, 0.876, 0.6067], ["H", "2i", 0.134, 0.2325, 0.0106], ["H", "2i", 0.121, 0.8439, 0.9301], ["H", "2i", 0.228, 0.6809, 0.4616], ["H", "2i", 0.2324, 0.2501, 0.2748], ["H", "2i", 0.2901, 0.6234, 0.8871], ["H", "2i", 0.3446, 0.1301, 0.1369], ["H", "2i", 0.4177, 0.1081, 0.5534], ["H", "2i", 0.478, 0.4331, 0.7415], ["O", "2i", 0.1034, 0.4231, 0.2022], ["N", "2i", 0.2911, 0.1447, 0.2393], ["N", "2i", 0.3483, 0.1554, 0.4856], ["N", "2i", 0.4264, 0.1486, 0.9453], ["N", "2i", 0.4869, 0.984, 0.3075]], "relaxed_in": "r²SCAN+rVV10", "starting_structure": "a measured one from the Crystallography Open Database"}, "values": {"filled_shells": {"C 2p": {"electrons_per_atom": 2.6, "centre_eV": -5.35, "lower_mark_eV": -9.8, "upper_mark_eV": -1.4}, "H 1s": {"electrons_per_atom": 0.6, "centre_eV": -6.55, "lower_mark_eV": -10.5, "upper_mark_eV": -3.3}, "O 2p": {"electrons_per_atom": 4.2, "centre_eV": -4.86, "lower_mark_eV": -8.3, "upper_mark_eV": -1.3}, "N 2p": {"electrons_per_atom": 3.8, "centre_eV": -4.92, "lower_mark_eV": -10.2, "upper_mark_eV": -1.2}}, "shares_within_0.3_eV_of_the_valence_band_top_percent": {"C 2p": 55, "N 2p": 26, "O 2p": 16, "H 1s": 2, "the rest": 2}, "shares_within_0.3_eV_of_the_conduction_band_bottom_percent": {"C 2p": 79, "N 2p": 11, "H 1s": 2, "O 2p": 1, "the rest": 7}, "shares_of_the_highest_filled_state_percent": {"C 2p": 58, "O 2p": 19, "N 2p": 19, "H 1s": 3, "the rest": 2}, "shares_of_the_lowest_empty_state_percent": {"C 2p": 79, "N 2p": 10, "H 1s": 2, "O 2p": 1, "the rest": 8}}, "ground_state": {"method": "r²SCAN+rVV10", "program": "our DFT code", "energy_above_hull_meV_per_atom": 208, "magnetic_order": "none"}, "notes_on_the_results": {"notes": ["What a shell has below the lowest energy that is counted, as in the 2s bands of N, O and F, is left out, so its count can be short. That limit may run through a band here, so the marks and centres of H 1s and N 2p may depend on it.", "The remaining notes are on the crystal's structure and ground state.", "Its volume ends 8% smaller and its cell's b ends 8% shorter than in the measured structure from which it began. The calculation leaves out thermal and zero-point expansion."]}, "run_times": {"this_property": ["Our DFT code, r²SCAN+rVV10 single point with density of states (48 atoms, 48 k-points, 504-point k-mesh for the density of states): 93 s on 16 vCPUs (AMD EPYC)."]}}